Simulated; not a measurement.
{"formula": "Li2MnO2", "space_group": "P-3m1", "property": "electric field gradients and quadrupole couplings", "method": {"name": "r²SCAN+U (U = 1.7 eV on Mn)", "program": "dft", "known_error": "In our tests on 74 crystals, none a known magnet or with a U, 83 quadrupole couplings lay typically 10% from the measured ones, but small ones can be far off, and in four salts with nearly degenerate d orbitals Fe's Mössbauer splittings were mostly 1.6 to 3 times too large."}, "notes": ["The gradients are for atoms at rest. Vzz is the tensor's principal value of largest size. A coupling is the size of eQVzz/h, for the isotope's tabulated quadrupole moment Q (Stone, IAEA, INDC(NDS)-0833, 2021).", "The gradients are those of the magnetic state, whose order, uneven filling of the orbitals or slight distortion can give a site a gradient or an asymmetry that the structure's symmetry forbids. Where it makes a site's atoms differ, the largest is given. An NQR line leaves out the hyperfine field of that order, which would split it.", "The remaining notes are on the crystal's structure and ground state.", "A non-collinear magnetic order, of which none was calculated, may be lower.", "In our tests on oxides of divalent Mn or Ni, the gap in r²SCAN with a U was mostly too narrow, by up to 1.8 eV.", "r²SCAN+U can choose the wrong magnetic order, or give one to a crystal that really has none."], "caution": "The crystal's structure or ground state is in some doubt; see the notes after the results.", "values": {"sites": {"Li": {"Vzz_1e21_V_per_m2": 0.072, "asymmetry": 0.04, "isotope": "7Li", "quadrupole_coupling_size_MHz": 0.069, "highest_NQR_line_MHz": 0.035}, "Mn": {"Vzz_1e21_V_per_m2": -0.29, "asymmetry": 0.33, "Vzz_axis": "along c", "isotope": "55Mn", "quadrupole_coupling_size_MHz": 2.3, "highest_NQR_line_MHz": 0.675}, "O": {"Vzz_1e21_V_per_m2": 0.47, "asymmetry": 0.1, "isotope": "17O", "quadrupole_coupling_size_MHz": 0.289, "highest_NQR_line_MHz": 0.087}}}, "structure": {"cell": {"a": 3.169, "c": 5.268}, "sites": [["Li", "2d", "1/3", "2/3", 0.3703], ["Mn", "1a", 0, 0, 0], ["O", "2d", "1/3", "2/3", 0.7519]], "relaxed_in": "r²SCAN+U (U = 1.7 eV on Mn)", "starting_structure": "a measured one from the Crystallography Open Database"}, "ground_state": {"method": "r²SCAN+U", "program": "dft", "energy_above_hull_meV_per_atom": 6, "magnetic_order": "antiferromagnetic"}, "notes_on_the_results": {"notes": ["By Löwdin's projections, Mn's d orbitals hold 5.28 electrons, and dxy + dx²−y² − (dxz + dyz)/2 − dz² is −0.01, with z along the axis of Vzz. These counts move charge from anions to cations, so they compare only between sites with like neighbours, and to about 0.03 electron. A positive imbalance makes Vzz more positive, but uneven p orbitals, which aren't counted, often outweigh it.", "The remaining notes are on the crystal's structure and ground state.", "In its magnetic order, a distortion shifts atoms by up to 0.02 Å, which is averaged out in the structure that is given."]}, "run_times": {"this_property": ["r²SCAN+U single point with electric field gradients (20 atoms, 288 k-points, spin-polarised): 25 s on 16 vCPUs (AMD EPYC).", "r²SCAN+U single point (20 atoms, 288 k-points, spin-polarised): 38 s on 16 vCPUs (AMD EPYC).", "Together these used 17 vCPU-minutes."]}}